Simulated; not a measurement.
{"formula": "SrAuZn", "space_group": "Pnma", "property": "orbital make-up of the electronic states", "method": {"name": "r²SCAN, with Löwdin's projections of the states", "program": "our DFT code", "known_error": "In our tests on 61 crystals, our DFT code and VASP agreed within 0.05 eV on a centre and 1 point on a share nine times in ten, but another choice of orbitals often changes a share by 10 to 60% of itself, and typically moves a centre by 0.1 eV, or by 0.3 for an early metal's d and 0.7 for a metal's p."}, "notes": ["Our DFT code projects the states on free atoms' orbitals, made orthogonal by Löwdin's method, and our own script averages over energy, so counts and shares are approximate.", "A shell's centre is the mean energy of the middle 80% of its filled states, over all its element's atoms, and its marks are the means around their 10% and 90% points. Its count includes its share of the bonds, so a formally empty shell has one too.", "In our tests against measurement (in arXiv:1505.05245 and arXiv:2007.11150), r²SCAN put the d states of Zn and Cd 1.6 to 3.2 eV too high.", "Energies are from the Fermi level, and states are counted down to −12 eV, or −17 for Zn 3d. A shell may have gaps between its marks, so its centre is a mean and needn't be a level. Weight in a distant band can pull a mark far out, and the centre too.", "Densities of states are of both spins, and are converged to about 5%, except beside narrow peaks and in dips. Those at the Fermi level are averaged over about 0.1 eV, so beside a steep edge they take in its tail.", "The empty d shell of Sr is projected on for the shares, and not for the counts.", "The d shell of Sr is wide enough to take in part of the neighbours' states, so its weight at the Fermi level can be too high.", "These states are calculated without spin–orbit coupling, which would split Au 5d."], "caution": "Some of these results are doubtful; see the notes after them.", "values": {"filled_shells": {"Au 5d": {"electrons_per_atom": 9.8, "centre_eV": -4.77, "lower_mark_eV": -5.6, "upper_mark_eV": -4.2}, "Zn 3d": {"electrons_per_atom": 10.0, "centre_eV": -7.51, "lower_mark_eV": -7.6, "upper_mark_eV": -7.2}}, "states_at_the_fermi_level_per_eV_per_atom": 0.55, "mean_states_per_eV_per_atom_in_ranges_from_the_fermi_level": {"−1.5 to 0 eV": 0.33, "−0.3 to 0 eV": 0.54, "0 to 0.3 eV": 0.62, "0 to 1.5 eV": 0.53}, "shares_at_the_fermi_level_percent": {"Sr 4d": 43, "Au 5d": 3, "the rest": 53}, "states_at_the_fermi_level_per_eV_per_atom_of_its_element": {"Sr 4d": 0.71, "Au 5d": 0.053, "Zn 3d": 0.004}}, "structure": {"cell": {"a": 7.72, "b": 4.633, "c": 7.941}, "sites": [["Sr", "4c", 0.0043, 0.25, 0.2025], ["Au", "4c", 0.2985, 0.25, 0.9102], ["Zn", "4c", 0.181, 0.25, 0.581]], "relaxed_in": "r²SCAN", "starting_structure": "a calculated one from the Alexandria database"}, "ground_state": {"method": "r²SCAN", "program": "our DFT code", "energy_above_hull_meV_per_atom": 11, "magnetic_order": "none"}, "notes_on_the_results": {"notes": ["Within 1.5 eV of the Fermi level the density of states, per eV and atom and averaged over about 0.1 eV, is highest (0.65) at +0.30 eV. It stays above half of that from −0.58 to +1.43 eV. Within 1.5 eV of the Fermi level it is lowest (0.19) at −1.30 eV.", "The rest of the states lies in shells that aren't named, such as most elements' outer s, or in no orbital, as between the atoms. At the Fermi level it is so large that the named shells are a poor description. Most metals' empty p shells aren't projected on, so their neighbours' counts and shares take in part of that weight.", "The remaining notes are on the crystal's structure and ground state.", "The crystal lies 11 meV per atom above another structure of this formula, one from Alexandria in space group P-6m2."]}, "run_times": {"this_property": ["Our DFT code, r²SCAN single point with density of states, 2 runs (12 atoms, 200 k-points, 1,134-point k-mesh for the density of states): 30 to 37 s each on 16 vCPUs (AMD EPYC).", "Of these, the runs added for the analysis of the shells (methods run: r²SCAN) used 9.9 vCPU-minutes.", "Of these, the runs added for the analysis of the Fermi level (methods run: r²SCAN) used 8.0 vCPU-minutes.", "A calculation may also rest on runs that weren't added for it."]}}